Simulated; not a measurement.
{"formula": "AgBS2", "space_group": "R3c", "property": "point defect", "of": {"defect": "interstitial H"}, "method": {"name": "r²SCAN supercell at one k-point, searched from several starting structures in PBEsol, corrected for its size, and set against HSE06's band edges", "program": "VASP 6.6.1, with our DFT code for the band edges and the permittivity, and pydefect 0.10.1 for the correction", "known_error": "Hydrogen's levels were 0.07 eV from measured ones on average in eight semiconductors, though in wide gaps it came out deep where a shallow state is also seen; formation energies were 0.5 eV off for Schottky and Frenkel pairs, nearly all in halides, and a like calculation of neutral oxygen vacancies was 0.8 eV off."}, "notes": ["Charges from +1 to −1 were calculated, in a supercell of 48 atoms whose images lie 10.2 Å apart. There, at one mean-value k-point, away from Γ, VASP relaxed twelve defect structures with PBEsol, and then, with r²SCAN, the best at each charge that the defect held. A relaxation stops, often at its first step in the second functional, once it is predicted to gain under 4 meV more in the first or 8 meV in the second, and that gain is counted. One that runs out of steps may have up to 50 meV left. The size correction (after Kumagai and Oba) uses a static permittivity of 5.0 to 7.4 by axis.", "Only its likeliest places were calculated, so a lower one may have been missed. Only the nearest neighbours are listed, so longer bonds may be left out. HSE06 often makes so wide a gap too narrow, by a few tenths of an eV or, in the widest, by over 2 eV, so levels may lie further from one edge or both than is given, and one just inside the true gap may be missed. The edges' error also passes into the formation energies of charged states, and of those with a shallow or localised carrier.", "The remaining notes are on the crystal's structure and ground state.", "r²SCAN puts Cu's and Ag's filled d levels too high, so such a compound's gap is typically 0.6 to 1.1 eV too narrow, and can close."], "caution": "Some of these results are doubtful; see the notes after them.", "structure": {"cell": {"a": 15.517, "c": 7.322}, "sites": [["Ag", "18b", 0.0131, 0.4686, 0], ["B", "18b", 0.021, 0.1208, 0.6265], ["S", "18b", 0.0429, 0.2461, 0.6417], ["S", "18b", 0.131, 0.0229, 0.1217]], "relaxed_in": "r²SCAN", "starting_structure": "a guess, made by putting other elements into another crystal's structure, and relaxing or resizing it with learned potentials"}, "values": {"host_band_gap_eV": 3.04, "stable_charges": [1, -1], "transition_levels": [{"charges": "+1/-1", "above_valence_band_eV": 1.18, "below_conduction_band_eV": 1.85}], "formation_energy_with_fermi_level_at_valence_band_top_eV": {"+1": 0.33, "0": 2.38, "-1": 2.7}, "formation_energy_with_fermi_level_in_mid_gap_eV": 1.18, "growth_for_these_energies": {"favours_the_defect": "most", "chemical_potentials_from_elements_at_0_K_eV": {"H": -0.71}, "in_equilibrium_with": ["H₂ gas at 1000 K and 1 bar"]}}, "ground_state": {"method": "r²SCAN", "program": "our DFT code", "energy_above_hull_meV_per_atom": 0, "magnetic_order": "none"}, "notes_on_the_results": {"notes": ["Aligned by the mean electrostatic potential, HSE06's valence-band top lies 0.47 eV below r²SCAN's, and its conduction-band bottom 0.24 eV above r²SCAN's, whose gap is 2.33 eV with the supercell's settings. Unless it is said below, a deep level stays put while those edges move, so its depth changes by that edge's shift.", "The level (+1/−1) takes more than one electron at once (negative U), and there the charge 0 lies 0.86 eV higher.", "At a charge of +1, it has 1 S at 1.37 Å, and one Ag atom has moved 0.9 Å away from it. At a charge of −1, it has 1 B at 1.20 Å.", "At a charge of −1 at least one starting structure didn't settle, or rearranged the whole cell, and is left out.", "These further numbers aren't settled. At a charge of 0 the search for a trapped hole found one that is bound by 0.73 eV, but only 20% of it lies on its leading atom. The distortion that traps the hole costs 0.12 eV, so that its light would peak at 2.19 eV.", "H₂ is taken as no richer than at 1000 K and 1 bar, and all else is at 0 K. Steam and hydrogen's other gaseous compounds are counted only as solids at 0 K, so in a crystal that hydrogen reduces easily the true formation energy is higher. With the Fermi level less than 0.34 eV below the conduction-band bottom its energy is below zero, so it would form until it had pushed the Fermi level back.", "The remaining notes are on the crystal's structure and ground state.", "Only estimates put some other structures of this formula higher, so one may still be lower. They rest partly on stored DFT results in our DFT code's r²SCAN+rVV10, shifted by a fit to the scale of our DFT code's r²SCAN, and partly on a structure that a learned potential relaxed, and DFT didn't."]}, "run_times": {"this_property": ["Our DFT code, r²SCAN single point (24 atoms, 28 k-points): 29 s on 4 vCPUs (Intel Xeon).", "Our DFT code, HSE06 single point with band energies (24 atoms, 28 k-points, bands at 2 k-points): 3.8 min on 16 vCPUs (AMD EPYC).", "Our DFT code, r²SCAN single point with band energies (24 atoms, 54 k-points, bands at 4 k-points): 52 s on 4 vCPUs (Intel Xeon).", "Our DFT code, r²SCAN DFPT Γ-point phonons, permittivity and Born charges with their ground state (24 atoms, 32 k-points, further k-points of its own for the field's response): 95 s on 16 vCPUs (AMD EPYC).", "pydefect, finite-size charge corrections, 21 runs: 2 to 3 s each on 4 vCPUs (Intel Xeon), summing to 46 s.", "Its runs, timed or not, include those on the perfect crystal, and any on an element, but not those behind its hull of competing phases."]}}